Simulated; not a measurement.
{"material": "TiN(001) on CaCO₃(10−14) (calcite structure)", "family": "metal films on ceramics with which they would react", "design": {"metal": "TiN(001)", "substrate": "CaCO3(10-14)"}, "interface": "TiN(001) on CaCO₃(10−14) (calcite structure)", "metal_structure": "rock salt", "model": "A clean film on a clean face, at 0 K. It is strained to a common cell with at least six of its atoms to a layer, and never to a smaller one or a multiple of that, even where the two lattices match, so it usually meets the face at many different sites. The work of adhesion is the work to part them, or twice the metal's surface energy if that is less. The contact angle follows from it by the Young–Dupré equation.", "method": "r²SCAN+rVV10 with PAW at 450 eV, in the DFT code. The learned potential PET-MAD searched for the face's reconstruction and the film's placing, and DFT relaxed the lowest that it found, with the ceramic's lower half held and the film's outer layers rigid. There is no dipole correction. Each material's crystal and surface energy, and an insulator's band edges, were calculated once beforehand, and aren't among this design's timed runs.", "check_against_measurements": {"summary": "This method failed its check. On 45 pairs that would react, changes in the work of adhesion were 1.3 J/m² from those of liquid drops, mostly read at second hand, where 0.45 was allowed and predicting none gives 0.94. Under half of the large changes had the right sign. The drops' works were divided by 0.78, for temperature. A real drop lies on the products of its reaction, while this film lies on the unreacted crystal. The angle was not scored, and the height and any barrier are unchecked.", "properties": {}}, "warnings": ["The film is perfectly ordered, and none of its elements is let gather at a face. Its contact angle is only formal."], "work_of_adhesion_J_per_m2": 0.86, "work_to_part_J_per_m2": 0.86, "work_to_part_before_sides_relax_J_per_m2": 1.18, "work_to_part_by_PET_MAD_J_per_m2": 0.61, "given_back_as_sides_relax_J_per_m2": {"film": 0.11, "ceramic": 0.21}, "contact_angle_degrees": 121, "metal_surface_energy_J_per_m2": 1.78, "ceramic_surface_energy_mean_of_both_faces_J_per_m2": 0.64, "first_layer_above_highest_ceramic_atom_angstrom": 2.12, "first_layer_to_nearest_ceramic_atom": {"N–O": {"least_angstrom": 2.64, "mean_angstrom": 2.91, "film_atoms": 13, "film_atoms_near_the_least": 10, "near_means_within_angstrom": 0.35}, "N–Ca": {"least_angstrom": 2.63, "mean_angstrom": 3.27, "film_atoms": 13, "film_atoms_near_the_least": 5, "near_means_within_angstrom": 0.35}, "N–C": {"least_angstrom": 2.82, "mean_angstrom": 3.33, "film_atoms": 13, "film_atoms_near_the_least": 5, "near_means_within_angstrom": 0.35}, "Ti–O": {"least_angstrom": 2.14, "mean_angstrom": 2.75, "film_atoms": 13, "film_atoms_near_the_least": 7, "near_means_within_angstrom": 0.35}, "Ti–Ca": {"least_angstrom": 3.2, "mean_angstrom": 3.43, "film_atoms": 13, "film_atoms_near_the_least": 11, "near_means_within_angstrom": 0.35}, "Ti–C": {"least_angstrom": 3.09, "mean_angstrom": 3.4, "film_atoms": 13, "film_atoms_near_the_least": 7, "near_means_within_angstrom": 0.35}}, "in_the_top_angstrom_of_a_cell_of_the_bare_face": "4 O, 2 C and 2 Ca", "area_angstrom2": 120.4, "film_principal_strains": [0.0494, -0.0111], "angle_as_laid_between_film_shortest_in_plane_bond_and_face_shortest_repeat_degrees": 8.3, "k_mesh": [3, 2, 1], "electron_barrier_with_HSE06_edges_eV": 2.36, "ceramic_HSE06_gap_on_its_mesh_eV": 7.19, "barrier_range_over_the_middle_atoms_eV": 0.59, "barrier_definition": "The bulk's HSE06 conduction edge, lined up on the electrostatic potential at the slab's middle atoms, less the slab's r²SCAN+rVV10 Fermi level. The range is the span of those atoms' line-ups. That span is between single sites of a thin, relaxed slab, and isn't the mean's error. In 173 test designs the innermost atoms alone moved the mean by at most about 0.25 eV.", "bulk_HSE06_and_r2SCAN_edges_seconds_on_16_CPUs": 52, "crystals": ["CaCO₃ is indexed in R-3c, with a = 4.994 Å, c = 16.799 Å, as DFT relaxed it. It started from the Crystallography Open Database's entry 9000965, which PET-MAD relaxed first."], "structure_relaxed_by_PET_MAD": {"cell_angstrom": [[-9.463, 0.0, 0.0], [-1.557, -12.725, 0.0], [0.0, 0.0, 26.901]], "elements": ["O", "O", "O", "O", "O", "O", "Ca", "Ca", "Ca", "C", "C", "C", "C", "C", "C", "O", "O", "O", "Ca", "Ca", "Ca", "O", "O", "O", "O", "O", "O", "O", "O", "O", "O", "O", "O", "O", "O", "O", "Ca", "Ca", "Ca", "C", "C", "C", "C", "C", "C", "O", "O", "O", "Ca", "Ca", "Ca", "O", "O", "O", "O", "O", "O", "O", "O", "O", "O", "O", "O", "O", "O", "O", "Ca", "Ca", "Ca", "C", "C", "C", "C", "C", "C", "O", "O", "O", "Ca", "Ca", "Ca", "O", "O", "O", "O", "O", "O", "O", "O", "O", "Ti", "Ti", "Ti", "Ti", "Ti", "Ti", "Ti", "Ti", "Ti", "Ti", "Ti", "Ti", "Ti", "N", "N", "N", "N", "N", "N", "N", "N", "N", "N", "N", "N", "N", "Ti", "Ti", "Ti", "Ti", "Ti", "Ti", "Ti", "Ti", "Ti", "Ti", "Ti", "Ti", "Ti", "N", "N", "N", "N", "N", "N", "N", "N", "N", "N", "N", "N", "N", "Ti", "Ti", "Ti", "Ti", "Ti", "Ti", "Ti", "Ti", "Ti", "Ti", "Ti", "Ti", "Ti", "N", "N", "N", "N", "N", "N", "N", "N", "N", "N", "N", "N", "N", "Ti", "Ti", "Ti", "Ti", "Ti", "Ti", "Ti", "Ti", "Ti", "Ti", "Ti", "Ti", "Ti", "N", "N", "N", "N", "N", "N", "N", "N", "N", "N", "N", "N", "N"], "positions_angstrom": [[-9.842, -8.112, 5.501], [-7.207, -12.354, 5.501], [-3.015, -3.87, 5.501], [-5.586, -7.35, 5.5], [-2.951, -11.592, 5.5], [-8.222, -3.108, 5.5], [-9.241, -11.637, 6.257], [-5.049, -3.153, 6.257], [-2.414, -7.395, 6.257], [-2.728, -10.549, 6.18], [-7.999, -2.065, 6.18], [-5.363, -6.307, 6.18], [-8.808, -8.376, 6.18], [-6.173, -12.618, 6.18], [-1.981, -4.134, 6.18], [-3.488, -9.5, 6.097], [-8.759, -1.017, 6.097], [-6.123, -5.259, 6.097], [-5.843, -9.492, 6.256], [-1.65, -1.008, 6.256], [-8.478, -5.25, 6.256], [-8.206, -9.523, 6.095], [-4.014, -1.039, 6.095], [-1.379, -5.281, 6.095], [-1.699, -10.497, 6.98], [-6.969, -2.014, 6.98], [-4.334, -6.256, 6.98], [-8.304, -7.477, 6.979], [-5.669, -11.718, 6.979], [-1.476, -3.235, 6.979], [-5.837, -8.748, 8.45], [-1.645, -0.264, 8.45], [-8.472, -4.506, 8.45], [-1.745, -7.721, 8.451], [-8.573, -11.963, 8.451], [-4.381, -3.479, 8.451], [-7.845, -7.813, 9.227], [-5.21, -12.055, 9.227], [-1.018, -3.572, 9.227], [-8.234, -10.995, 9.227], [-4.042, -2.511, 9.227], [-1.407, -6.753, 9.227], [-4.82, -8.874, 9.227], [-0.628, -0.39, 9.227], [-7.456, -4.632, 9.227], [-8.913, -9.902, 9.227], [-4.721, -1.419, 9.227], [-2.085, -5.661, 9.227], [-1.796, -9.934, 9.227], [-7.066, -1.451, 9.227], [-4.431, -5.692, 9.227], [-6.777, -5.724, 9.227], [-4.142, -9.966, 9.227], [-9.412, -1.483, 9.227], [-9.853, -6.868, 10.01], [-7.243, -11.128, 10.024], [-3.016, -2.631, 10.008], [-1.865, -12.144, 10.008], [-7.088, -3.68, 10.008], [-4.496, -7.909, 10.014], [-1.933, -8.987, 11.505], [-7.352, -0.739, 11.453], [-4.217, -4.644, 11.739], [-7.063, -8.187, 11.644], [-4.256, -12.641, 11.822], [-0.163, -3.774, 11.522], [-11.127, -12.618, 12.193], [-6.456, -4.255, 12.196], [-4.255, -8.56, 12.211], [-6.95, -7.088, 12.291], [-4.426, -11.429, 12.227], [-9.301, -2.958, 12.432], [-10.421, -9.396, 12.208], [-6.313, -0.883, 12.187], [-3.248, -5.271, 12.308], [-7.878, -6.196, 12.3], [-5.414, -10.717, 11.855], [-0.71, -2.045, 12.833], [-7.698, -10.457, 12.184], [-3.127, -2.309, 12.29], [-10.169, -6.319, 12.242], [-10.044, -10.627, 12.181], [-5.548, -1.909, 12.098], [-3.086, -6.528, 12.213], [-5.83, -6.801, 12.875], [-3.514, -10.852, 12.946], [-8.13, -2.958, 12.957], [-9.707, -8.559, 12.898], [-7.578, -12.631, 13.001], [-2.332, -4.564, 12.9], [-16.216, -9.548, 15.261], [-15.173, -6.626, 15.101], [-14.125, -3.664, 15.26], [-13.005, -0.721, 15.271], [-13.401, -10.573, 15.126], [-12.361, -7.578, 15.228], [-11.353, -4.656, 15.131], [-10.237, -1.74, 15.14], [-10.62, -11.477, 15.253], [-9.567, -8.584, 15.101], [-17.961, -5.645, 15.213], [-16.967, -2.701, 15.117], [-17.306, -12.521, 15.1], [-17.1, -7.613, 15.068], [-16.041, -4.644, 14.98], [-14.94, -1.738, 15.101], [-15.366, -11.502, 15.072], [-14.276, -8.59, 14.979], [-13.267, -5.638, 15.088], [-12.208, -2.672, 15.015], [-12.586, -12.522, 15.08], [-11.496, -9.552, 15.077], [-10.44, -6.595, 14.98], [-9.416, -3.724, 15.126], [-8.281, -0.717, 15.024], [-18.141, -10.521, 15.024], [-18.175, -10.532, 17.183], [-17.112, -7.598, 17.194], [-16.044, -4.667, 17.172], [-14.989, -1.72, 17.204], [-15.396, -11.504, 17.204], [-14.296, -8.574, 17.172], [-13.257, -5.652, 17.202], [-12.142, -2.711, 17.191], [-12.591, -12.495, 17.199], [-11.516, -9.544, 17.198], [-10.44, -6.613, 17.169], [-9.385, -3.688, 17.198], [-8.265, -0.758, 17.174], [-16.24, -9.55, 17.203], [-15.177, -6.625, 17.157], [-14.103, -3.682, 17.201], [-12.999, -0.747, 17.21], [-13.447, -10.536, 17.168], [-12.372, -7.594, 17.189], [-11.314, -4.67, 17.168], [-10.212, -1.731, 17.173], [-10.655, -11.507, 17.201], [-9.579, -8.573, 17.159], [-17.97, -5.645, 17.182], [-16.902, -2.715, 17.161], [-17.342, -12.491, 17.167], [-16.259, -9.556, 19.288], [-15.172, -6.619, 19.288], [-14.085, -3.682, 19.288], [-12.997, -0.746, 19.288], [-13.467, -10.534, 19.288], [-12.38, -7.598, 19.288], [-11.293, -4.661, 19.288], [-10.206, -1.725, 19.288], [-10.675, -11.513, 19.288], [-9.588, -8.577, 19.288], [-17.964, -5.64, 19.288], [-16.876, -2.704, 19.288], [-17.346, -12.492, 19.288], [-17.111, -7.598, 19.288], [-16.024, -4.661, 19.288], [-14.937, -1.725, 19.288], [-15.406, -11.513, 19.288], [-14.319, -8.577, 19.288], [-13.232, -5.64, 19.288], [-12.145, -2.704, 19.288], [-12.615, -12.492, 19.288], [-11.528, -9.556, 19.288], [-10.44, -6.619, 19.288], [-9.353, -3.682, 19.288], [-8.266, -0.746, 19.288], [-18.198, -10.534, 19.288], [-18.198, -10.534, 21.4], [-17.111, -7.598, 21.4], [-16.024, -4.661, 21.4], [-14.937, -1.725, 21.4], [-15.406, -11.513, 21.4], [-14.319, -8.577, 21.4], [-13.232, -5.64, 21.4], [-12.145, -2.704, 21.4], [-12.615, -12.492, 21.4], [-11.528, -9.556, 21.4], [-10.44, -6.619, 21.4], [-9.353, -3.682, 21.4], [-8.266, -0.746, 21.4], [-16.259, -9.556, 21.4], [-15.172, -6.619, 21.4], [-14.085, -3.682, 21.4], [-12.997, -0.746, 21.4], [-13.467, -10.534, 21.4], [-12.38, -7.598, 21.4], [-11.293, -4.661, 21.4], [-10.206, -1.725, 21.4], [-10.675, -11.513, 21.4], [-9.588, -8.577, 21.4], [-17.964, -5.64, 21.4], [-16.876, -2.704, 21.4], [-17.346, -12.492, 21.4]]}, "structure_relaxed_by_DFT": {"cell_angstrom": [[-9.463, 0.0, 0.0], [-1.557, -12.725, 0.0], [0.0, 0.0, 26.901]], "elements": ["O", "O", "O", "O", "O", "O", "Ca", "Ca", "Ca", "C", "C", "C", "C", "C", "C", "O", "O", "O", "Ca", "Ca", "Ca", "O", "O", "O", "O", "O", "O", "O", "O", "O", "O", "O", "O", "O", "O", "O", "Ca", "Ca", "Ca", "C", "C", "C", "C", "C", "C", "O", "O", "O", "Ca", "Ca", "Ca", "O", "O", "O", "O", "O", "O", "O", "O", "O", "O", "O", "O", "O", "O", "O", "Ca", "Ca", "Ca", "C", "C", "C", "C", "C", "C", "O", "O", "O", "Ca", "Ca", "Ca", "O", "O", "O", "O", "O", "O", "O", "O", "O", "Ti", "Ti", "Ti", "Ti", "Ti", "Ti", "Ti", "Ti", "Ti", "Ti", "Ti", "Ti", "Ti", "N", "N", "N", "N", "N", "N", "N", "N", "N", "N", "N", "N", "N", "Ti", "Ti", "Ti", "Ti", "Ti", "Ti", "Ti", "Ti", "Ti", "Ti", "Ti", "Ti", "Ti", "N", "N", "N", "N", "N", "N", "N", "N", "N", "N", "N", "N", "N", "Ti", "Ti", "Ti", "Ti", "Ti", "Ti", "Ti", "Ti", "Ti", "Ti", "Ti", "Ti", "Ti", "N", "N", "N", "N", "N", "N", "N", "N", "N", "N", "N", "N", "N", "Ti", "Ti", "Ti", "Ti", "Ti", "Ti", "Ti", "Ti", "Ti", "Ti", "Ti", "Ti", "Ti", "N", "N", "N", "N", "N", "N", "N", "N", "N", "N", "N", "N", "N"], "positions_angstrom": [[-9.842, -8.112, 5.501], [-7.207, -12.354, 5.501], [-3.015, -3.87, 5.501], [-5.586, -7.35, 5.5], [-2.951, -11.592, 5.5], [-8.222, -3.108, 5.5], [-9.241, -11.637, 6.257], [-5.049, -3.153, 6.257], [-2.414, -7.395, 6.257], [-2.728, -10.549, 6.18], [-7.999, -2.065, 6.18], [-5.363, -6.307, 6.18], [-8.808, -8.376, 6.18], [-6.173, -12.618, 6.18], [-1.981, -4.134, 6.18], [-3.488, -9.5, 6.097], [-8.759, -1.017, 6.097], [-6.123, -5.259, 6.097], [-5.843, -9.492, 6.256], [-1.65, -1.008, 6.256], [-8.478, -5.25, 6.256], [-8.206, -9.523, 6.095], [-4.014, -1.039, 6.095], [-1.379, -5.281, 6.095], [-1.699, -10.497, 6.98], [-6.969, -2.014, 6.98], [-4.334, -6.256, 6.98], [-8.304, -7.477, 6.979], [-5.669, -11.718, 6.979], [-1.476, -3.235, 6.979], [-5.837, -8.748, 8.45], [-1.645, -0.264, 8.45], [-8.472, -4.506, 8.45], [-1.745, -7.721, 8.451], [-8.573, -11.963, 8.451], [-4.381, -3.479, 8.451], [-7.845, -7.813, 9.227], [-5.21, -12.055, 9.227], [-1.018, -3.572, 9.227], [-8.234, -10.995, 9.227], [-4.042, -2.511, 9.227], [-1.407, -6.753, 9.227], [-4.82, -8.874, 9.227], [-0.628, -0.39, 9.227], [-7.456, -4.632, 9.227], [-8.913, -9.902, 9.227], [-4.721, -1.419, 9.227], [-2.085, -5.661, 9.227], [-1.796, -9.934, 9.227], [-7.066, -1.451, 9.227], [-4.431, -5.692, 9.227], [-6.777, -5.724, 9.227], [-4.142, -9.966, 9.227], [-9.412, -1.483, 9.227], [-9.848, -6.868, 9.993], [-7.24, -11.126, 10.011], [-3.004, -2.624, 9.981], [-1.86, -12.142, 9.993], [-7.079, -3.675, 9.986], [-4.49, -7.905, 9.998], [-1.948, -8.998, 11.433], [-7.359, -0.747, 11.411], [-4.224, -4.703, 11.603], [-7.076, -8.202, 11.569], [-4.279, -12.659, 11.714], [-0.17, -3.829, 11.435], [-11.141, -12.623, 12.232], [-6.442, -4.305, 12.224], [-4.28, -8.586, 12.245], [-6.961, -7.092, 12.204], [-4.425, -11.445, 12.135], [-9.3, -2.984, 12.326], [-10.42, -9.404, 12.124], [-6.295, -0.896, 12.119], [-3.257, -5.3, 12.217], [-7.897, -6.207, 12.221], [-5.422, -10.724, 11.798], [-0.712, -2.071, 12.71], [-7.725, -10.457, 12.237], [-3.122, -2.326, 12.294], [-10.184, -6.32, 12.275], [-10.051, -10.64, 12.103], [-5.556, -1.943, 12.024], [-3.091, -6.562, 12.188], [-5.838, -6.791, 12.765], [-3.488, -10.889, 12.83], [-8.138, -2.981, 12.852], [-9.695, -8.569, 12.795], [-7.521, -12.644, 12.907], [-2.36, -4.564, 12.792], [-16.186, -9.516, 15.157], [-15.148, -6.603, 15.027], [-14.112, -3.644, 15.163], [-12.983, -0.675, 15.168], [-13.385, -10.571, 15.054], [-12.339, -7.542, 15.117], [-11.325, -4.622, 15.053], [-10.247, -1.735, 15.057], [-10.573, -11.434, 15.149], [-9.545, -8.568, 15.021], [-17.923, -5.622, 15.109], [-16.954, -2.66, 15.031], [-17.293, -12.532, 15.023], [-17.074, -7.587, 15.005], [-16.018, -4.622, 14.886], [-14.93, -1.716, 15.036], [-15.34, -11.484, 15.002], [-14.254, -8.566, 14.877], [-13.243, -5.615, 15.031], [-12.194, -2.653, 14.91], [-12.572, -12.5, 14.998], [-11.471, -9.531, 15.002], [-10.418, -6.57, 14.886], [-9.396, -3.696, 15.058], [-8.258, -0.694, 14.93], [-18.118, -10.497, 14.932], [-18.155, -10.517, 17.084], [-17.093, -7.576, 17.109], [-16.03, -4.647, 17.071], [-14.973, -1.698, 17.118], [-15.38, -11.486, 17.118], [-14.268, -8.549, 17.068], [-13.234, -5.634, 17.119], [-12.122, -2.684, 17.09], [-12.567, -12.474, 17.106], [-11.494, -9.514, 17.107], [-10.419, -6.59, 17.061], [-9.354, -3.662, 17.108], [-8.252, -0.739, 17.076], [-16.222, -9.529, 17.094], [-15.157, -6.601, 17.069], [-14.086, -3.661, 17.096], [-12.981, -0.725, 17.103], [-13.427, -10.514, 17.077], [-12.352, -7.57, 17.084], [-11.29, -4.643, 17.078], [-10.194, -1.71, 17.08], [-10.64, -11.485, 17.097], [-9.556, -8.552, 17.066], [-17.955, -5.623, 17.081], [-16.884, -2.692, 17.069], [-17.328, -12.471, 17.075], [-16.245, -9.538, 19.19], [-15.157, -6.601, 19.19], [-14.07, -3.664, 19.19], [-12.983, -0.728, 19.19], [-13.453, -10.516, 19.19], [-12.366, -7.58, 19.19], [-11.278, -4.643, 19.19], [-10.191, -1.707, 19.19], [-10.661, -11.495, 19.19], [-9.574, -8.559, 19.19], [-17.949, -5.622, 19.19], [-16.862, -2.685, 19.19], [-17.332, -12.474, 19.19], [-17.097, -7.58, 19.19], [-16.01, -4.643, 19.19], [-14.923, -1.707, 19.19], [-15.392, -11.495, 19.19], [-14.305, -8.559, 19.19], [-13.218, -5.622, 19.19], [-12.131, -2.686, 19.19], [-12.6, -12.474, 19.19], [-11.513, -9.538, 19.19], [-10.426, -6.601, 19.19], [-9.339, -3.664, 19.19], [-8.252, -0.728, 19.19], [-18.184, -10.516, 19.19], [-18.184, -10.516, 21.302], [-17.097, -7.58, 21.302], [-16.01, -4.643, 21.302], [-14.923, -1.707, 21.302], [-15.392, -11.495, 21.302], [-14.305, -8.559, 21.302], [-13.218, -5.622, 21.302], [-12.131, -2.685, 21.302], [-12.6, -12.474, 21.302], [-11.513, -9.538, 21.302], [-10.426, -6.601, 21.302], [-9.339, -3.664, 21.302], [-8.252, -0.728, 21.302], [-16.245, -9.538, 21.302], [-15.157, -6.601, 21.302], [-14.07, -3.664, 21.302], [-12.983, -0.728, 21.302], [-13.453, -10.516, 21.302], [-12.366, -7.58, 21.302], [-11.278, -4.643, 21.302], [-10.191, -1.707, 21.302], [-10.661, -11.495, 21.302], [-9.574, -8.559, 21.302], [-17.949, -5.622, 21.302], [-16.862, -2.685, 21.302], [-17.332, -12.474, 21.302]]}, "notes_on_the_results": {"warnings": ["By PET-MAD's energies of known phases, these two would react, by 0.17 eV an atom. This is their contact before any new phase has grown."]}, "run_times": ["search of a film's placings with PET-MAD (194 atoms): 221 s on 16 vCPUs (Intel Xeon).", "r²SCAN+rVV10 relaxation of a slab, 6 runs (90 to 194 atoms): 47 to 1,097 s each on 16 vCPUs (Intel Xeon).", "r²SCAN+rVV10 levels of a slab (194 atoms): 202 s on 16 vCPUs (Intel Xeon)."]}